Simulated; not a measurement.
{"formula": "SrCa2YbSb2O", "space_group": "I4mm", "property": "plasma frequency and Fermi velocity", "method": {"name": "r²SCAN+rVV10", "program": "The DFT code and BoltzTraP2 26.3.1", "known_error": "In our tests on 28 metals, its plasma frequencies missed the measured ones by 13% in the median and were mostly too high, most of all in the magnets Fe and FeSn, at 1.7 and 2.6 times the measured."}, "notes": ["BoltzTraP2 interpolated the bands from 264 irreducible k-points. The sums over the Fermi surface are at 300 K, without spin–orbit coupling. The plasma frequency is Drude's, unscreened. All electrons are taken to have one mean free path λ, which isn't calculated. Correlations that make electrons heavier are left out.", "r²SCAN+rVV10 puts ytterbium's filled 4f states too high, so the real crystal may be a semiconductor, with no Fermi surface.", "The remaining notes are on the crystal's structure and ground state.", "r²SCAN binds trivalent Yb too weakly, by about 0.6 eV for each Yb atom beyond its usual error, and divalent YbCl₂ by 0.4, in our tests against measurement."], "caution": "Some of these results are doubtful; see the notes after them.", "structure": {"cell": {"a": 4.696, "c": 16.609}, "sites": [["Sr", "2a", 0, 0, 0], ["Ca", "4b", 0, 0.5, 0.1738], ["Yb", "2a", 0, 0, 0.3309], ["Sb", "2a", 0, 0, 0.5351], ["Sb", "2a", 0, 0, 0.8074], ["O", "2a", 0, 0, 0.1863]], "relaxed_in": "r²SCAN+rVV10", "starting_structure": "a calculated one from the Open Quantum Materials Database"}, "values": {"plasma_frequency_eV": 0.51, "rms_fermi_velocity_1e5_m_per_s": 2.0, "resistivity_times_mean_free_path_1e-16_ohm_m2": 720, "lowest_plasma_frequency_eV": 0.23, "highest_plasma_frequency_eV": 0.6, "resistivity_times_mean_free_path_along_best_axis_1e-16_ohm_m2": 531, "resistivity_times_mean_free_path_along_worst_axis_1e-16_ohm_m2": null}, "ground_state": {"method": "r²SCAN+rVV10", "program": "dft", "energy_above_hull_meV_per_atom": 26, "magnetic_order": "none"}, "notes_on_the_results": {"notes": ["The plasma frequency is 0.60 eV in the ab plane and 0.23 along c, with a root mean square of 0.51. On their own k-mesh, these sums have 0.066 states per eV and atom at the Fermi level.", "The resistivity times λ is 531 × 10⁻¹⁶ Ω m² in the ab plane and 2500 along c, with a harmonic mean of 720. A product of over 999 isn't given as a value, since it is only rough, and the k-mesh's noise can make it far too low.", "In this method it has few carriers, whose number rests on a slight overlap of the bands, so these figures are only rough.", "The remaining notes are on the crystal's structure and ground state.", "r²SCAN puts ytterbium's filled 4f states too high, which often closes a gap. In that functional the crystal's electrons nearly fill whole bands, so the real one may well be a semiconductor.", "Spin–orbit coupling takes the ground state's density of states at the Fermi level from 0.10 to 0.30 per eV per atom."]}, "run_times": {"this_property": ["r²SCAN+rVV10 single point with band energies (7 atoms, 243 k-points, bands at 48 k-points): 28 s on 4 vCPUs (Intel Xeon).", "r²SCAN+rVV10 single point with band energies, 4 runs (7 atoms, 243 k-points): from 15 s (bands at 264 k-points) to 19 s (bands at 320 k-points) on 16 vCPUs (Intel Xeon), summing to 67 s.", "BoltzTraP2, band interpolation and Boltzmann transport, 3 runs (7 atoms, 9 bands): from 10 s (48 irreducible k-points) to 11 s (264 irreducible k-points) on 4 vCPUs (AMD EPYC), summing to 32 s.", "Together these used 22 vCPU-minutes."]}}